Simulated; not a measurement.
{"formula": "Ca2Pt3In5", "space_group": "Cmc2_1", "property": "electric field gradients and quadrupole couplings", "method": {"name": "r²SCAN", "program": "dft", "known_error": "These runs use's own PAW data, which differ from the ground state's."}, "notes": ["The gradients are for atoms at rest. Vzz is the tensor's principal value of largest size. A coupling is the size of eQVzz/h, for the isotope's tabulated quadrupole moment Q (Stone, IAEA, INDC(NDS)-0833, 2021). A site's number counts its element's sites in the structure's order.", "Spin–orbit coupling is left out, which can move the gradients at and beside Pt and In. In our tests it moved some heavy elements' by next to nothing, and Bi's in Bi₂Se₃ by over half."], "caution": "Some of these results are doubtful; see the notes after them.", "values": {"sites": {"Ca1": {"Vzz_1e21_V_per_m2": 1.1, "asymmetry": 0.66, "isotope": "43Ca", "quadrupole_coupling_size_MHz": 1.09, "highest_NQR_line_MHz": 0.222}, "Ca2": {"Vzz_1e21_V_per_m2": 2.7, "asymmetry": 0.38, "isotope": "43Ca", "quadrupole_coupling_size_MHz": 2.67, "highest_NQR_line_MHz": 0.563}, "Pt1": {"Vzz_1e21_V_per_m2": 19.2, "asymmetry": 0.11, "Vzz_axis": "at 75° to its shortest bond (to In)"}, "Pt2": {"Vzz_1e21_V_per_m2": -7.8, "asymmetry": 0.16, "Vzz_axis": "along a"}, "Pt3": {"Vzz_1e21_V_per_m2": 9.97, "asymmetry": 0.94, "Vzz_axis": "along c (towards a neighbouring In)"}, "In1": {"Vzz_1e21_V_per_m2": 11.2, "asymmetry": 0.64, "isotope": "115In", "quadrupole_coupling_size_MHz": 209, "highest_NQR_line_MHz": 33.7}, "In2": {"Vzz_1e21_V_per_m2": -5.18, "asymmetry": 0.58, "isotope": "115In", "quadrupole_coupling_size_MHz": 96.6, "highest_NQR_line_MHz": 15.7}, "In3": {"Vzz_1e21_V_per_m2": 6.19, "asymmetry": 0.09, "isotope": "115In", "quadrupole_coupling_size_MHz": 116, "highest_NQR_line_MHz": 19.3}, "In4": {"Vzz_1e21_V_per_m2": -10.4, "asymmetry": 0.42, "isotope": "115In", "quadrupole_coupling_size_MHz": 193, "highest_NQR_line_MHz": 31.7}, "In5": {"Vzz_1e21_V_per_m2": 7.14, "asymmetry": 0.68, "isotope": "115In", "quadrupole_coupling_size_MHz": 133, "highest_NQR_line_MHz": 21.3}}}, "structure": {"cell": {"a": 4.508, "b": 26.514, "c": 7.331}, "sites": [["Ca", "4a", 0, 0.023, 0], ["Ca", "4a", 0, 0.3246, 0.0818], ["Pt", "4a", 0, 0.1094, 0.7586], ["Pt", "4a", 0, 0.272, 0.5901], ["Pt", "4a", 0, 0.4531, 0.7861], ["In", "4a", 0, 0.0987, 0.3765], ["In", "4a", 0, 0.2067, 0.8828], ["In", "4a", 0, 0.2085, 0.2917], ["In", "4a", 0, 0.3757, 0.5231], ["In", "4a", 0, 0.4482, 0.1705]], "relaxed_in": "r²SCAN", "starting_structure": "a calculated one from the Alexandria database"}, "ground_state": {"method": "r²SCAN", "program": "dft", "energy_above_hull_meV_per_atom": 21, "magnetic_order": "none"}, "notes_on_the_results": {"notes": ["At Pt3, a coarser mesh of k-points changes the gradient by 5%.", "By Löwdin's projections in the DFT code, Pt1's d orbitals hold 9.14 electrons, and dxy + dx²−y² − (dxz + dyz)/2 − dz² is −0.06, with z along the axis of Vzz; Pt2's d orbitals hold 9.10 electrons, and dxy + dx²−y² − (dxz + dyz)/2 − dz² is +0.02, with z along the axis of Vzz; Pt3's d orbitals hold 9.14 electrons, and dxy + dx²−y² − (dxz + dyz)/2 − dz² is −0.01, with z along the axis of Vzz. These counts move charge from anions to cations, so they compare only between sites with like neighbours, and to about 0.03 electron. A positive imbalance makes Vzz more positive, but uneven p orbitals, which aren't counted, often outweigh it.", "The gradient at Pt1, Pt2 and Pt3 is what is left of large parts that cancel.", "At Ca1, Ca2, In1, In2, In3, In4 and In5, a coarser mesh of k-points may change the gradient by up to a quarter, or by 0.04 × 10²¹ V/m² where it is small.", "We haven't compared a gradient at Pt1, Pt2 and Pt3 with measurement, so the known error doesn't cover it.", "Where the asymmetry is near 1, Vzz's sign and axis say little."]}, "run_times": {"this_property": ["r²SCAN single point with electric field gradients (20 atoms, 450 k-points): 4.8 min on 4 vCPUs (Intel Xeon).", "r²SCAN single point with electric field gradients on a coarser k-mesh as a check (20 atoms, 288 k-points): 2.4 min on 4 vCPUs (Intel Xeon).", "r²SCAN single point (20 atoms, 288 k-points): 66 s on 16 vCPUs (Intel Xeon).", "Together these used 46 vCPU-minutes."]}}